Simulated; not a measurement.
{"formula": "ZnWN2", "space_group": "P6_3/mmc", "property": "point defect", "of": {"defect": "Nb on W's site"}, "method": {"name": "HSE06 supercell at one k-point, with the atoms held where r²SCAN left them after a search in PBEsol, and corrected for its size", "program": "VASP 6.6.1, with our DFT code for the band gap and the permittivities, and pydefect 0.10.1 for the correction"}, "notes": ["Charges from +1 to −1 were calculated, in a supercell of 96 atoms whose images lie 10.1 Å apart. There, at one mean-value k-point, away from Γ, VASP relaxed nine defect structures with PBEsol, and then, with r²SCAN, the best at each charge that the defect held. A relaxation stops, often at its first step in the second functional, once it is predicted to gain under 4 meV more in the first or 8 meV in the second, and that gain is counted. One that runs out of steps may have up to 50 meV left. The size correction (after Kumagai and Oba) uses a static permittivity of 18 to 36 by axis.", "Where Nb has a partly filled d or f shell, its levels are less sure, since its structures and spins come from semilocal functionals, and a hybrid too can misplace such a shell.", "Each charge's spin was chosen at a k-point that splits degenerate levels, and in PBEsol unless another came close there, so a higher one may be the true one. Only the nearest neighbours are listed, so longer bonds may be left out.", "A shallow level's depth isn't the hybrid's own, since the model takes its mass and permittivity from the study in r²SCAN."], "caution": "Some of these results are doubtful; see the notes after them.", "values": {"host_band_gap_eV": 0.96, "stable_charges": [0, -1], "transition_levels": [{"charges": "0/-1", "above_valence_band_eV": 0.01, "below_conduction_band_eV": 0.95, "kind": "shallow acceptor"}]}, "structure": {"cell": {"a": 2.904, "c": 10.768}, "sites": [["Zn", "2a", 0, 0, 0], ["W", "2c", "1/3", "2/3", 0.25], ["N", "4f", "1/3", "2/3", 0.6294]], "relaxed_in": "r²SCAN", "starting_structure": "a calculated one from the Open Quantum Materials Database"}, "ground_state": {"method": "r²SCAN", "program": "our DFT code", "energy_above_hull_meV_per_atom": 35, "magnetic_order": "none"}, "notes_on_the_results": {"notes": ["VASP then ran HSE06 on two of the defect's structures and on the perfect cell, with the atoms held. Those are the states that were stable in r²SCAN or might become so, with any other spin that lay lowest in PBEsol but that neither of the two could hold, and the hybrid hasn't tested any other charge. The valence-band top is the perfect cell's highest level, moved by r²SCAN's step from its k-point to the true top, and the gap of 1.0 eV is HSE06's by our DFT code. These values leave out spin–orbit coupling, which hardly changes the ground state's gap.", "As the Fermi level rises through the gap, the defect's charge goes from 0 to −1. (0/−1) is shallow: no deeper state of its hole was found, and a hydrogen-like model with a calculated band mass of 0.62 free-electron masses binds it by roughly 0.01 eV. No positive state was found to be stable in the gap.", "Counting from the valence-band top, the study from r²SCAN's energies, in the same gap, has (0/−1) shallow, about 0.01 eV from the valence-band top by a hydrogen-like model.", "At a charge of −1, it has 6 N at 2.18 Å, where W had 6 N at 2.12 Å.", "In HSE06 some of the charge is in a band at a charge of 0, so that state is left out.", "These further numbers aren't settled. A state at a charge of 0 isn't counted, since some of the charge is in a band. If it is counted, then by HSE06's own states, at 0 and −1, (0/−1) lies 0.02 eV inside the valence band. The energy of so spread a hole depends on the cell. At its one k-point, the perfect crystal's highest filled level lies 0.37 eV below the valence-band top, and the hole gains up to 0.14 eV by exchange with itself.", "The remaining notes are on the crystal's structure and ground state.", "Another structure of this formula, one built by analogy with a form of ZnMoN₂, in space group P6_3mc, lies 24 meV per atom below the crystal.", "In r²SCAN, a gap as narrow as this crystal's is often half the real one, or less."], "on_the_method": {"known_error": "Only two deep acceptors' levels were checked, which were 0.06 and 0.13 eV deeper than measured."}}, "run_times": {"this_property": ["Our DFT code, r²SCAN single point (8 atoms, 192 k-points): 8 s on 4 vCPUs (Intel Xeon Platinum 8375C).", "Our DFT code, HSE06 single point with band energies (8 atoms, 243 k-points, bands at 2 k-points): 37 s on 16 vCPUs (AMD EPYC).", "Our DFT code, HSE06 single point (8 atoms, 243 k-points): 33 s on 16 vCPUs (Intel Xeon).", "Our DFT code, r²SCAN single point with band energies (8 atoms, 300 k-points, bands at 4 k-points): 6 s on 4 vCPUs (AMD EPYC).", "Our DFT code, r²SCAN DFPT Γ-point phonons, permittivity and Born charges with their ground state (8 atoms, 243 k-points, further k-points of its own for the field's response): 15 s on 16 vCPUs (AMD EPYC).", "pydefect, finite-size charge corrections, 9 runs: 2 to 3 s each on 4 vCPUs, summing to 20 s.", "Its runs, timed or not, include those on the perfect crystal, and the semilocal search for the defect's structures."]}}